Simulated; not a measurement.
{"formula": "SrRh4B", "space_group": "P6/mmm", "property": "Bader charges", "method": {"name": "r²SCAN, with Bader's analysis of the density", "program": "our DFT code", "known_error": "In our tests on over 100 crystals, our DFT code's and VASP's mean charges of an element differed by 0.01 e in the median, and by about 0.3 e at most, in perchlorates, where our DFT code's match a calculation with all the electrons."}, "notes": ["A Bader charge is not an oxidation state: in a salt it's usually smaller, and in an alloy it also counts how the atoms share the space.", "Our own script averages the atoms' charges, and gives any maximum of the density on a bond between two like atoms of a non-metal or metalloid to those atoms.", "Electrons between the atoms, as in an electride, count as an atom's unless the density has a maximum there."], "values": {"mean_charges_e": {"Sr": 1.37, "Rh": -0.35, "B": 0.04}, "mean_basin_volumes_Å3": {"Sr": 16.6, "Rh": 17.6, "B": 7.0}}, "structure": {"cell": {"a": 5.497, "c": 7.186}, "sites": [["Sr", "1a", 0, 0, 0], ["Sr", "1b", 0, 0, 0.5], ["Rh", "2c", "1/3", "2/3", 0], ["Rh", "6i", 0.5, 0, 0.2995], ["B", "2d", "1/3", "2/3", 0.5]], "relaxed_in": "r²SCAN", "starting_structure": "a calculated one from the Alexandria database"}, "ground_state": {"method": "r²SCAN", "program": "our DFT code", "energy_above_hull_meV_per_atom": 47, "magnetic_order": "none"}, "run_times": {"this_property": ["Our DFT code, r²SCAN single point with Bader charges (12 atoms, 567 k-points): 28 s on 4 vCPUs (Intel Xeon)."]}}